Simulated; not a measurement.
{"formula": "AcH2F6", "space_group": "C2/m", "property": "effective masses", "method": {"name": "r²SCAN without spin–orbit coupling or phonons, as the bare bands' conductivity masses, averaged over each edge's carriers at 300 K", "program": "The DFT code and BoltzTraP2 26.3.1"}, "notes": ["A carrier's mass is the harmonic mean over directions.", "The distance to the next band is the least at one k-point, among the states within 0.1 eV of the edge.", "A density-of-states mass is that of one band with both spins which would hold as many carriers.", "Spin–orbit coupling on its heavy atoms can change the masses markedly.", "The moments are held in their order, which a real crystal may have lost at 300 K. Another order, even of nearly the same energy, can halve or double a heavy mass.", "Coordinates of k are in the reciprocal axes of the conventional cell.", "The remaining notes are on the crystal's structure and ground state.", "Where the moments lie on non-metals, the gap in r²SCAN can be far narrower than a hybrid functional's.", "r²SCAN can choose the wrong magnetic order, or give one to a crystal that really has none."], "caution": "Some of these results are doubtful; see the notes after them.", "structure": {"cell": {"a": 11.387, "b": 4.494, "c": 4.905, "beta": 115.19}, "sites": [["Ac", "2a", 0, 0, 0], ["H", "4i", 0.3201, 0, 0.1827], ["F", "4i", 0.0937, 0, 0.5803], ["F", "4i", 0.2463, 0, 0.2508], ["F", "4i", 0.413, 0, 0.0969]], "relaxed_in": "r²SCAN", "starting_structure": "a calculated one from the Alexandria database"}, "values": {"electron_mass_mₑ": 26, "electron_masses_by_direction_mₑ": {"along b": 16, "at 24° from the normal to the ab plane": 32, "at 5° from [10−1]": 41}, "electron_density_of_states_mass_mₑ": 9.9, "effective_density_of_conduction_states_at_300_K_per_cm3": 7.8e+20, "conduction_bottom_at": "zone-boundary point k = (1, 0, 0)", "distance_to_the_next_conduction_band_of_its_spin_eV": "over 5", "distance_to_the_conduction_bottom_of_the_other_spin_eV": "over 5", "hole_mass_mₑ": 3.0, "hole_masses_by_direction_mₑ": {"along b": 1.4, "at 5° from c": 5.8, "at 5° from the normal to the bc plane": 12}, "hole_density_of_states_mass_mₑ": 2.5, "effective_density_of_valence_states_at_300_K_per_cm3": 1e+20, "valence_top_at": "zone-boundary point k = (0, 0, 0.5)", "distance_to_the_next_valence_band_of_its_spin_eV": 0.19, "distance_to_the_valence_top_of_the_other_spin_eV": 0.23}, "ground_state": {"method": "r²SCAN", "program": "dft", "energy_above_hull_meV_per_atom": 88, "magnetic_order": "ferromagnetic", "kind_of_order_is_decided_in_this_method": false}, "notes_on_the_results": {"notes": ["Electrons, whose edge lies at the zone-boundary point k = (1, 0, 0): 16.0 mₑ along b, 32.5 at 24° from the normal to the ab plane and 40.7 at 5° from [10−1], with a harmonic mean of 25.5. Their density-of-states mass, that of one band with both spins which would hold as many carriers as all their valleys do, is 9.90 mₑ. At the edge's own wavevector, the next band of its spin lies 7.58 eV higher. Among the states within 0.1 eV of the edge, that vertical distance falls to about 6.37 eV. The other spin's edge lies about 6.38 eV higher.", "The gap of these bands, 2.11 eV, is well under HSE06's, 4.04, so their edges may be other states than the real ones, or have other shapes.", "The remaining notes are on the crystal's structure and ground state.", "The magnetic order is undecided, since the lowest states are too close to rank with confidence.", "The gap depends on the order: in r²SCAN and on the same k-points, another state, with opposed spins and no net moment, has a gap that is 0.14 eV wider."], "on_the_method": {"known_error": "We have no test on magnets or on bands as narrow as its electrons' and holes', whose masses depend strongly on the functional, and whose real carriers often hop as small polarons."}}, "run_times": {"this_property": ["r²SCAN single point with band energies, 5 runs (9 atoms, 384 k-points, spin-polarised): from 11 s (bands at 37 k-points) to 34 s (bands at 320 k-points) on 16 vCPUs, summing to 1.9 min.", "BoltzTraP2, band interpolation and Boltzmann transport (9 atoms, 8 bands, 422 irreducible k-points): 10 s on 4 vCPUs (AMD EPYC).", "Together these used 32 vCPU-minutes."]}}